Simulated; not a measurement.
{"formula": "RbZn2(BO3)Cl2", "space_group": "R32", "property": "point defect", "of": {"defect": "Cr on Zn's site"}, "method": {"name": "r²SCAN supercell at one k-point, searched from several starting structures in PBEsol, corrected for its size, and set against HSE06's band edges", "program": "VASP 6.6.1, with our DFT code for the band edges and the permittivity, and pydefect 0.10.1 for the correction", "known_error": "Twenty-nine levels of Ti to Cu, nearly all in tetrahedral semiconductors, were 0.2 eV from measured ones on average, but both in gaps of over 3.5 eV were 0.8 too high; formation energies were 0.5 eV off for Schottky and Frenkel pairs, nearly all in halides, and a like calculation of neutral oxygen vacancies was 0.8 eV off."}, "notes": ["Charges from +4 to −2 were calculated, in a supercell of 54 atoms whose images lie 9.9 Å apart. There, at one mean-value k-point, away from Γ, VASP relaxed 44 defect structures with PBEsol, and then, with r²SCAN, the best at each charge that the defect held. A relaxation stops, often at its first step in the second functional, once it is predicted to gain under 4 meV more in the first or 8 meV in the second, and that gain is counted. One that runs out of steps may have up to 50 meV left. The size correction (after Kumagai and Oba) uses a static permittivity of 4.5 to 5.2 by axis.", "Only the nearest neighbours are listed, so longer bonds may be left out.", "The remaining notes are on the crystal's structure and ground state.", "The gap in r²SCAN is typically 20 to 30% too narrow, by our tests."], "caution": "Some of these results are doubtful; see the notes after them.", "structure": {"cell": {"a": 4.972, "c": 27.379}, "sites": [["Rb", "3a", 0, 0, 0], ["Zn", "6c", 0, 0, 0.1926], ["B", "3b", 0, 0, 0.5], ["O", "9e", 0.7236, 0, 0.5], ["Cl", "6c", 0, 0, 0.275]], "relaxed_in": "r²SCAN", "starting_structure": "a calculated one from the Open Quantum Materials Database"}, "values": {"stable_charges": null, "transition_levels": null, "formation_energy_with_fermi_level_at_valence_band_top_eV": null, "formation_energy_with_fermi_level_in_mid_gap_eV": null}, "ground_state": {"method": "r²SCAN", "program": "our DFT code", "energy_above_hull_meV_per_atom": 0, "magnetic_order": "none"}, "notes_on_the_results": {"notes": ["The band edges are HSE06's, by our DFT code, 5.6 eV apart. Aligned by the mean electrostatic potential, HSE06's valence-band top lies 0.90 eV below r²SCAN's, and its conduction-band bottom 0.34 eV above r²SCAN's, whose gap is 4.37 eV with the supercell's settings. Unless it is said below, a deep level stays put while those edges move, so its depth changes by that edge's shift.", "The defect's levels aren't settled, since at a charge of +4 and +2 a run didn't finish or didn't settle.", "The study goes on without counting those runs of the defect, so none of the numbers below is settled. As the Fermi level rises through the gap, the defect's charge goes from +2 to +1, then 0, then −1. (+2/+1) lies 0.91 eV above the valence-band top and 4.69 eV below the conduction-band bottom. (+1/0) lies 3.03 eV above the valence-band top and 2.57 eV below the conduction-band bottom. (0/−1) lies 4.97 eV above the valence-band top and 0.63 eV below the conduction-band bottom.", "At a charge of +2, with two unpaired electrons and 97% of the atoms' spin on one Cr, it has 3 O at 1.79 Å and 1 Cl at 2.14 Å, where Zn had 3 O at 1.95 Å and 1 Cl at 2.26 Å. At a charge of +1, with three unpaired electrons and 96% of the atoms' spin on one Cr, it has 3 O at 1.88 Å and 1 Cl at 2.28 Å, where Zn had 3 O at 1.95 Å and 1 Cl at 2.26 Å. At a charge of 0, with four unpaired electrons and 98% of the atoms' spin on one Cr, it has 3 O at 2.01 Å and 1 Cl at 2.33 Å, where Zn had 3 O at 1.95 Å and 1 Cl at 2.26 Å. At a charge of −1, with five unpaired electrons and 96% of the atoms' spin on one Cr, it has 3 O at 2.05 to 2.25 Å and 1 Cl at 2.39 Å, where Zn had 3 O at 1.95 Å and 1 Cl at 2.26 Å, and lies 0.5 Å off the site, and one Cl atom has moved 0.7 Å off its site.", "Formation energy, not settled: 1.85 eV with the Fermi level in mid-gap (−1.87 eV at the valence-band top and 1.44 eV at the conduction-band bottom), under the conditions of growth that favour the defect most, with chemical potentials, counted from the elements at 0 K, of −1.33 eV for Cr and 0.00 eV for Zn, in equilibrium with elemental Zn, solid Zn₄B₆O₁₃ from the Materials Project, solid Rb₂ZnCl₄ from the Materials Project and solid ZnCr₂O₄ from the Materials Project. Where the energy is below zero, the defect would form until it had moved the Fermi level.", "At a charge of 0 the defect can capture a hole from the valence-band top, which frees 3.03 eV. Its luminescence isn't settled, since its levels aren't, so these numbers are only for information. The atoms then move, by 7.0 amu^½ Å in mass-weighted distance, and give 1.23 eV to phonons, so the emission peaks at 1.80 eV. Of that relaxation, 0.39 eV is the correction for the cell's size, mostly for the ions' polarisation beyond it. The motion and its forces are only those within the cell. By the forces that set off that motion, the phonons' mean energy is 74 meV, and so the Huang–Rhys factor is 17. That makes the band 0.71 eV wide at half its height in the cold, and 0.75 eV at 300 K. The two states' parabolas cross 0.65 eV up, which is the classical barrier to capture without light. Any error in HSE06's gap passes into these energies.", "At a charge of +4 and +2 at least one starting structure didn't settle, or rearranged the whole cell, and is left out. Where Cr has a partly filled d or f shell, its levels are less sure, since r²SCAN misplaces such a shell."]}, "run_times": {"this_property": ["Our DFT code, r²SCAN single point (9 atoms, 49 k-points): 8 s on 4 vCPUs (AMD EPYC).", "Our DFT code, HSE06 single point with band energies (9 atoms, 32 k-points, bands at 1 k-point): 23 s on 16 vCPUs (AMD EPYC).", "Our DFT code, r²SCAN single point with band energies (9 atoms, 108 k-points, bands at 4 k-points): 10 s on 4 vCPUs (AMD EPYC).", "Our DFT code, r²SCAN DFPT Γ-point phonons, permittivity and Born charges with their ground state (9 atoms, 49 k-points, further k-points of its own for the field's response): 23 s on 16 vCPUs (AMD EPYC).", "pydefect, finite-size charge corrections, 43 runs: 2 to 3 s each on 4 vCPUs, summing to 98 s.", "Its runs, timed or not, include those on the perfect crystal, and any on an element, but not those behind its hull of competing phases."]}}